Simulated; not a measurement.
{"formula": "AgCu3In4Te8", "space_group": "P1", "property": "Seebeck coefficient against doping and temperature", "of": {"carriers": "holes"}, "method": {"name": "Boltzmann equation at a constant relaxation time, on HSE06's bands with spin–orbit coupling, as our own script fitted them to its levels and r²SCAN's", "program": "The DFT code and BoltzTraP2 26.3.1", "known_error": "In our tests on 16 doped crystals with gaps under 1 eV in r²SCAN, it missed 66 measured coefficients by 20 μV/K in the median, and nine in ten by under 70. Our checks add no k-points between the lines that a note describes, so a value can occasionally be off by several times what they show, above all where many bands cross near an edge, as in a supercell."}, "notes": ["Each mass is that of one parabolic band with as many holes and the same conductivity or Seebeck coefficient. Those are of the holes alone, and count the undoped crystal's own among them.", "The values without an axis are for grains of all orientations side by side. In so low a symmetry the axes are the conductivity's principal ones, which are found anew at each doping and temperature.", "While one sign of carrier conducts, the coefficient depends on how the relaxation time changes with energy, and not on its length. The second set of values has scattering in proportion to the density of states, which in doped crystals missed measurements by more, nearly always falling short, and sometimes had the wrong sign.", "The highest power factor is sought among the dopings of 10¹⁷ to 10²¹ per cm³ that give the coefficient the carriers' own sign, and leave the Fermi level within 0.5 eV of the gap.", "Doping only moves the Fermi level in the static crystal's bands, which is crude at 10²¹ per cm³. Phonon drag and polarons are left out, and whether the crystal can be so doped or so heated isn't calculated.", "The remaining notes are on the crystal's structure and ground state.", "The ground state's two gaps alone don't show whether spin–orbit coupling has inverted the bands.", "r²SCAN+rVV10 puts Cu's and Ag's filled d levels too high, so such a compound's gap is typically 0.6 to 1.1 eV too narrow, and can close.", "With spin–orbit coupling a gap in r²SCAN+rVV10 is usually too narrow, unless the bands are inverted, so it needn't be nearer the real one than the gap without."], "caution": "Some of these results are doubtful; see the notes after them.", "structure": {"cell": {"a": 6.255, "b": 7.669, "c": 11.719, "alpha": 77.33, "beta": 74.52, "gamma": 65.94}, "sites": [["Ag", "1a", 0, 0, 0], ["Cu", "1a", -0.002, 0.5024, 0.4978], ["Cu", "1a", 0.7463, 0.1274, 0.3798], ["Cu", "1a", 0.7517, 0.6254, 0.8675], ["In", "1a", 0.2471, 0.3764, 0.1273], ["In", "1a", 0.2506, 0.8768, 0.6197], ["In", "1a", 0.5002, 0.2561, 0.7444], ["In", "1a", 0.4981, 0.7466, 0.2529], ["Te", "1a", 0.0875, 0.813, 0.4357], ["Te", "1a", 0.1013, 0.3305, 0.9322], ["Te", "1a", 0.3682, 0.2085, 0.5452], ["Te", "1a", 0.4005, 0.6872, 0.0475], ["Te", "1a", 0.6386, 0.064, 0.1994], ["Te", "1a", 0.6573, 0.5658, 0.6828], ["Te", "1a", 0.8674, 0.9218, 0.8163], ["Te", "1a", 0.8731, 0.4206, 0.3301]], "relaxed_in": "r²SCAN+rVV10", "starting_structure": "a calculated one from the Materials Project"}, "values": {"net_doping_per_cm3": [1e+18, 1e+19, 1e+20, 1e+21], "seebeck_coefficient_microvolt_per_K": {"300 K": [438, 245, 86, 24], "600 K": [531, 335, 156, 54], "900 K": [500, 394, 209, 80]}, "seebeck_coefficient_with_scattering_by_density_of_states_microvolt_per_K": {"300 K": [376, 193, 48, 6], "600 K": [465, 275, 100, 16], "900 K": [-160, 310, 143, 26]}, "seebeck_coefficient_by_axis_microvolt_per_K": {"best conducting": {"300 K": [437, 245, 86, 29], "600 K": [531, 334, 155, 57], "900 K": [495, 392, 209, 80]}, "second": {"300 K": [437, 244, 86, 28], "600 K": [531, 335, 157, 56], "900 K": [497, 395, 207, 82]}, "third": {"300 K": [439, 245, 86, 13], "600 K": [531, 335, 158, 49], "900 K": [510, 396, 212, 76]}}, "conductivity_over_relaxation_time_1e18_per_ohm_m_s": {"300 K": [0.064, 0.64, 5.9, 40], "600 K": [0.059, 0.59, 5.5, 40], "900 K": [0.059, 0.54, 5.1, 39]}, "conductivity_over_relaxation_time_by_axis_1e18_per_ohm_m_s": {"best conducting": {"300 K": [0.066, 0.65, 6.1, 44], "600 K": [0.06, 0.6, 5.6, 43], "900 K": [0.06, 0.54, 5.2, 41]}, "second": {"300 K": [0.065, 0.64, 5.9, 43], "600 K": [0.059, 0.59, 5.5, 42], "900 K": [0.059, 0.54, 5.1, 41]}, "third": {"300 K": [0.063, 0.63, 5.8, 35], "600 K": [0.058, 0.57, 5.4, 36], "900 K": [0.058, 0.53, 5.0, 36]}}, "undoped_seebeck_coefficient_microvolt_per_K": {"600 K": -414, "900 K": -267}, "undoped_seebeck_coefficient_with_scattering_by_density_of_states_microvolt_per_K": {"600 K": -629, "900 K": -416}, "undoped_seebeck_coefficient_by_axis_microvolt_per_K": {"best conducting": {"600 K": -424, "900 K": -280}, "second": {"600 K": -422, "900 K": -279}, "third": {"600 K": -394, "900 K": -240}}, "undoped_conductivity_over_relaxation_time_1e18_per_ohm_m_s": {"600 K": 0.0019, "900 K": 0.038}, "undoped_conductivity_over_relaxation_time_by_axis_1e18_per_ohm_m_s": {"best conducting": {"600 K": 0.002, "900 K": 0.04}, "second": {"600 K": 0.0019, "900 K": 0.039}, "third": {"600 K": 0.0017, "900 K": 0.035}}, "undoped_carriers_of_each_sign_per_cm3": {"600 K": 5600000000000000.0, "900 K": 1.4e+17}, "fermi_level_below_the_valence_band_top_eV": {"300 K": [-0.06, 0.01, 0.12, 0.42], "600 K": [-0.18, -0.06, 0.09, 0.41], "900 K": [-0.33, -0.15, 0.05, 0.4]}, "conductivity_mass_in_electron_masses": {"300 K": [0.44, 0.44, 0.48, 0.7], "600 K": [0.48, 0.48, 0.51, 0.7], "900 K": [0.52, 0.53, 0.55, 0.71]}, "seebeck_mass_in_electron_masses": {"300 K": [0.65, 0.65, 0.65, 0.8], "600 K": [0.67, 0.67, 0.7, 0.92], "900 K": [0.72, 0.72, 0.75, 0.92]}, "highest_power_factor_over_relaxation_time_1e10_W_per_m_K2_s": {"300 K": 4.9, "600 K": 14, "900 K": 27}, "doping_at_that_power_factor_per_cm3": {"300 K": 4e+19, "600 K": 3e+20, "900 K": 4e+20}, "seebeck_coefficient_at_that_power_factor_microvolt_per_K": {"300 K": 138, "600 K": 105, "900 K": 120}, "gap_of_these_bands_eV": 0.75}, "ground_state": {"method": "r²SCAN+rVV10", "program": "dft", "energy_above_hull_meV_per_atom": 2, "magnetic_order": "none"}, "notes_on_the_results": {"notes": ["The bands are r²SCAN's, corrected by a fit to HSE06's own levels at 37 k-points. Near the edges the fit misses a point that is left out of it by about 3 meV, on average.", "The bands have a gap of 0.75 eV, against a gap of 0.30 eV in r²SCAN with spin–orbit coupling. HSE06 was made self-consistent on a thin k-mesh, which can widen a narrow gap by about 0.05 eV.", "Within 0.3 eV of their top, the valence bands have maxima at Γ (one valley, shared by 2 bands).", "The sums count the calculated bands' states within 1.2 eV of the band edges, with BoltzTraP2's limit on the Fermi function's argument (fd._FD_XMAX) set to 60. For the second set, our script finds the mean squared velocity at each energy in bins of 0.005 meV, on up to eight randomly shifted k-meshes.", "BoltzTraP2 interpolated the bands from 1,443 k-points that symmetry leaves distinct, and misses further points near the edges by about 1 meV. The crystal's lattice planes lie up to 11.2 Å apart, so each k-point near a band edge was put on a line of 12 across the zone, at right angles to those planes. As a check, the sums were repeated with lines of half as many, and with a Fourier series that is smoother from one line to the next, each time with other random shifts. That changes the given tables of Seebeck coefficients and conductivities by 3% or less, with a coefficient's size taken as at least 86 μV/K and at most 500.", "The undoped crystal's own electrons and holes change the coefficient by 10 μV/K or more up to 10¹⁸ per cm³ at 900 K, and the second set's often at heavier doping and lower temperature too. Those values hang on the gap, and on giving electrons and holes the same relaxation time.", "The undoped values hang on the gap, and the coefficient above all on the assumption that electrons and holes have the same relaxation time. At 600 K they hold only for a perfect crystal, since a real one's defects can outnumber so few carriers. At 300 K so few carriers cross the gap that they aren't given."]}, "run_times": {"this_property": ["r²SCAN single point (16 atoms, 24 k-points): 39 s on 4 vCPUs (AMD EPYC).", "r²SCAN single point (16 atoms, 90 k-points): 39 s on 16 vCPUs (AMD EPYC).", "r²SCAN single point with band energies, 2 runs (16 atoms, 60 k-points): 21 s (bands at 7 k-points) and 2.0 min (bands at 172 k-points) on 16 vCPUs (AMD EPYC).", "r²SCAN+SOC single point with band energies, 14 runs (16 atoms, 40 k-points): from 62 s (bands at 19 k-points) to 2.4 min (bands at 50 k-points) on 16 vCPUs (AMD EPYC), summing to 24 min.", "Gaussian-process model of a hybrid's correction to the bands, 3 runs: 2 to 3 s each on 4 vCPUs (AMD EPYC), summing to 8 s.", "HSE06+SOC single point with band energies, 5 runs (16 atoms, 12 k-points, bands at 6 k-points, light settings): 3.4 to 6.6 min each on 32 vCPUs, summing to 21 min.", "r²SCAN+SOC single point with band energies, 16 runs (16 atoms, 40 k-points): from 2.4 min (bands at 60 k-points) to 11 min (bands at 59 k-points) on 16 vCPUs (Intel Xeon), summing to 81 min.", "BoltzTraP2, band interpolation and Boltzmann transport, 3 runs (16 atoms, 14 bands): from 45 s to 78 s (both of those: 1,443 irreducible k-points) on 4 vCPUs (AMD EPYC), summing to 3.2 min.", "BoltzTraP2, band interpolation and search for valleys (16 atoms, 14 bands, 493 irreducible k-points): 20 s on 4 vCPUs (AMD EPYC).", "Together these used 40 vCPU-hours."]}}